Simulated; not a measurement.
{"formula": "CaPd7Sb2", "space_group": "I4/mmm", "property": "optical response and colour of a metal", "method": {"name": "r²SCAN", "program": "dft", "known_error": "In our tests on 21 metals, its reflectance near 633 nm missed the measured one by 4 percentage points in the median, but by 19 to 28 in copper, TiN and AuAl₂, and in an earlier test by 38 in VN."}, "notes": ["The spectrum is that of independent particles, without local fields or spin–orbit coupling. The free electrons' damping isn't calculated, but taken as 0.1 eV. The transitions between bands are smeared by 0.1 eV, and their lifetimes, which would smooth peaks and dips, are left out.", "A reflectance is a flat surface's at normal incidence, and the colour is that of its mirror reflection in daylight. They and ε are means over polarisations. The film is free-standing and has that mean ε, and the sunlight is AM1.5G. The sphere is far smaller than the wavelength, and a value for a range is a mean over photon energy.", "The lowest plasmon is taken as the first energy at which ε₁ rises through zero with an ε₂ under 2, or under 5 if that zero is sharp."], "structure": {"cell": {"a": 4.088, "c": 22.022}, "sites": [["Ca", "2a", 0, 0, 0], ["Pd", "2b", 0, 0, 0.5], ["Pd", "4d", 0, 0.5, 0.25], ["Pd", "8g", 0, 0.5, 0.0952], ["Sb", "4e", 0, 0, 0.3301]], "relaxed_in": "r²SCAN", "starting_structure": "a calculated one from the Alexandria database"}, "values": {"unscreened_plasma_energy_of_free_electrons_eV": 4.38, "least_unscreened_plasma_energy_over_polarisations_eV": 4.23, "polarisation_of_plasmon_and_onset": "none, as they are those of the mean ε", "lowest_plasmon_eV": null, "interband_onset_eV": null, "reflectance_percent": {"450 nm": 54, "550 nm": 53, "633 nm": 57, "650 nm": 57}, "permittivity_at_633_nm": {"ε1": -3.7, "ε2": 19}, "interband_ε2": {"0.5 eV": 38, "0.75 eV": 50, "1 eV": 35, "1.25 eV": 23, "1.5 eV": 19, "2 eV": 18, "3 eV": 10, "5 eV": 5.6}, "plasmonic_quality_−ε1/ε2_at_633_nm": 0.2, "colour_CIELAB": {"L*": 78, "a*": 1, "b*": 0, "C*": 1}, "sunlight_absorbed_by_an_opaque_piece_percent": 41, "daylight_through_a_10_nm_film_percent": 26, "width_of_hyperbolic_range_eV": 0.0, "absorption_of_a_small_sphere_in_water_um2_per_um3": {"400 to 700 nm": 18, "700 to 1350 nm": 6.0}, "mean_interband_ε2_from_800_to_2500_nm": 34}, "ground_state": {"method": "r²SCAN", "program": "dft", "energy_above_hull_meV_per_atom": 79, "magnetic_order": "none"}, "notes_on_the_results": {"notes": ["The free electrons' plasma energy is 4.38 eV (4.2 across c and 4.7 along c). The mean ε₁ first rises through zero at 8.59 eV, but with an ε₂ of 2.5 that is too damped to count as a plasmon. With such a loss a zero counts only if its width is under a fifth of its energy, and this one's width is more than that energy. The mean ε has no plasmon up to 24 eV.", "Up to 8 eV, the mean ε₂ of the transitions between bands has a local peak of 50 at 0.8 eV. It is already over 1 at 0.3 eV, the lowest energy that is looked at, so no onset is given.", "At 633 nm, depending on the polarisation, it reflects 56% across c and 58% along c, a contrast of 2 points.", "The absorption of a small sphere of it in water has no strong, clear peak between 0.5 and 5 eV, but rises to 70 μm² per μm³ by 5 eV. The sphere's plasmon needs ε₁ near −3.5 and a small ε₂.", "From 1.52 eV to 1.81 eV, ε₁ is negative for one polarisation and positive for another, and that is the widest of several such stretches. But to count as hyperbolic it has to be larger in size than ε₂ in both, and no such range is 0.05 eV wide. Within that stretch it comes nearest at 1.68 eV, where ε is 2.9 + 20i across c and −6.0 + 21i along c."]}, "run_times": {"this_property": ["r²SCAN single point with independent-particle optics (10 atoms, 324 k-points, 162-point k-mesh for the optics, 178 bands, k·p interpolation between the k-points): 3.1 min on 4 vCPUs (Intel Xeon)."]}}